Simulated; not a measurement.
{"formula": "Ti4MoTe4", "space_group": "I4/m", "property": "plasma frequency and Fermi velocity", "method": {"name": "r²SCAN", "program": "The DFT code and BoltzTraP2 26.3.1", "known_error": "In our tests on 28 metals, its plasma frequencies missed the measured ones by 13% in the median and were mostly too high, most of all in the magnets Fe and FeSn, at 1.7 and 2.6 times the measured."}, "notes": ["BoltzTraP2 interpolated the bands from 1948 irreducible k-points. The sums over the Fermi surface are at 300 K, without spin–orbit coupling, averaged over magnetic domains. The plasma frequency is Drude's, unscreened. All electrons are taken to have one mean free path λ, which isn't calculated. Correlations that make electrons heavier are left out.", "These are the figures of the magnetic order that is given, and can change much with that order."], "caution": "Some of these results are doubtful; see the notes after them.", "structure": {"cell": {"a": 10.106, "c": 4.054}, "sites": [["Ti", "8h", 0.3311, 0.4018, 0], ["Mo", "2a", 0, 0, 0], ["Te", "8h", 0.0697, 0.2748, 0]], "relaxed_in": "r²SCAN", "starting_structure": "a calculated one, made by putting other elements into a structure from the Materials Project or the Crystallography Open Database and relaxing it with the learned potential PET-OMat"}, "values": {"plasma_frequency_eV": 0.8, "rms_fermi_velocity_1e5_m_per_s": 1.65, "resistivity_times_mean_free_path_1e-16_ohm_m2": 133, "lowest_plasma_frequency_eV": 0.73, "highest_plasma_frequency_eV": 0.84, "resistivity_times_mean_free_path_along_best_axis_1e-16_ohm_m2": 127, "resistivity_times_mean_free_path_along_worst_axis_1e-16_ohm_m2": 148}, "ground_state": {"method": "r²SCAN", "program": "dft", "energy_above_hull_meV_per_atom": 0, "magnetic_order": "antiferromagnetic"}, "notes_on_the_results": {"notes": ["The plasma frequency is 0.84 eV in the ab plane and 0.73 along c, with a root mean square of 0.80. On their own k-mesh, these sums have 0.21 states per eV and atom at the Fermi level.", "The resistivity times λ is 127 × 10⁻¹⁶ Ω m² in the ab plane and 148 along c, with a harmonic mean of 133.", "In this method it has few carriers, whose number rests on a slight overlap of the bands, so these figures are only rough.", "The remaining notes are on the crystal's structure and ground state.", "Only some starts reach its moments, and DFT often gives such a metal moments that the real one lacks, so this one's may not be real."]}, "run_times": {"this_property": ["r²SCAN single point with band energies, 11 runs (18 atoms, 245 k-points, spin-polarised): from 96 s (bands at 101 k-points) to 3.2 min (bands at 487 k-points) on 16 vCPUs (AMD EPYC), summing to 27 min.", "BoltzTraP2, band interpolation and Boltzmann transport, 4 runs (18 atoms): from 3 s (8 bands, 101 irreducible k-points) to 22 s (10 bands, 1,948 irreducible k-points) on 4 vCPUs (AMD EPYC), summing to 33 s.", "Together these used 7.3 vCPU-hours."]}}